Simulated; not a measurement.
{"formula": "YbCu2Si2", "space_group": "I4/mmm", "property": "optical response and colour of a metal", "method": {"name": "r²SCAN", "program": "dft", "known_error": "In our tests on 21 metals, its reflectance near 633 nm missed the measured one by 4 percentage points in the median, but by 19 to 28 in copper, TiN and AuAl₂, and in an earlier test by 38 in VN."}, "notes": ["The spectrum is that of independent particles, without local fields or spin–orbit coupling. The free electrons' damping isn't calculated, but taken as 0.1 eV. The transitions between bands are smeared by 0.1 eV, and their lifetimes, which would smooth peaks and dips, are left out.", "A reflectance is a flat surface's at normal incidence, and the colour is that of its mirror reflection in daylight. They and ε are means over polarisations. The film is free-standing and has that mean ε, and the sunlight is AM1.5G. The sphere is far smaller than the wavelength, and a value for a range is a mean over photon energy.", "r²SCAN puts the filled d bands of Cu too high, so any transitions from them begin too low, in a true metal by some tenths of an eV. Correlation, which makes the electrons of a narrow f band heavier, is left out, so the real plasma energies are probably lower. r²SCAN misplaces the f levels of Yb, so the transitions from or to them are unreliable.", "The lowest plasmon is taken as the first energy at which ε₁ rises through zero with an ε₂ under 2, or under 5 if that zero is sharp. The strongest peak of energy loss can lie far higher. Over 8 eV ε₁ often grazes zero, so the plasmon can be many eV wide, and another zero could have counted. Its energy hasn't been tested against measurement.", "The remaining notes are on the crystal's structure and ground state.", "r²SCAN binds trivalent Yb too weakly, by about 0.6 eV for each Yb atom beyond its usual error, and divalent YbCl₂ by 0.4, in our tests against measurement. It also puts Yb's filled 4f levels too high, which narrows the gap of a compound of divalent Yb or closes it."], "caution": "The crystal's structure or ground state is in some doubt; see the notes after the results.", "structure": {"cell": {"a": 3.961, "c": 9.881}, "sites": [["Yb", "2a", 0, 0, 0], ["Cu", "4d", 0, 0.5, 0.25], ["Si", "4e", 0, 0, 0.3819]], "relaxed_in": "r²SCAN", "starting_structure": "a calculated one from the Materials Project"}, "values": {"unscreened_plasma_energy_of_free_electrons_eV": 4.67, "least_unscreened_plasma_energy_over_polarisations_eV": 4.41, "polarisation_of_plasmon_and_onset": "along c", "lowest_plasmon_eV": 16.68, "interband_onset_eV": null, "reflectance_percent": {"450 nm": 40, "550 nm": 41, "633 nm": 44, "650 nm": 46}, "permittivity_at_633_nm": {"ε1": -0.21, "ε2": 11}, "interband_ε2": {"0.5 eV": 55, "0.75 eV": 69, "1 eV": 26, "1.25 eV": 16, "1.5 eV": 11, "2 eV": 11, "3 eV": 11, "5 eV": 8.7}, "plasmonic_quality_−ε1/ε2_at_633_nm": 0.02, "colour_CIELAB": {"L*": 71, "a*": 2, "b*": 2, "C*": 3}, "sunlight_absorbed_by_an_opaque_piece_percent": 43, "daylight_through_a_10_nm_film_percent": 38, "width_of_hyperbolic_range_eV": 0.0, "absorption_of_a_small_sphere_in_water_um2_per_um3": {"400 to 700 nm": 19, "700 to 1350 nm": 7.9}, "mean_interband_ε2_from_800_to_2500_nm": 36}, "ground_state": {"method": "r²SCAN", "program": "dft", "energy_above_hull_meV_per_atom": 0, "magnetic_order": "none"}, "notes_on_the_results": {"notes": ["The free electrons' plasma energy is 4.67 eV (4.4 across c and 5.2 along c). The plasmon is given for light polarised along c, where the crystal conducts best. That polarisation's ε₁ first rises through zero at 2.08 eV, but with an ε₂ of 11 that is too damped to count as a plasmon. The lowest zero that is sharp, or has little loss, is the plasmon at 16.68 eV.", "Up to 8 eV, the mean ε₂ of the transitions between bands has local peaks of 81 at 0.6 eV and 14 at 4.1 eV. For light polarised along c, the ε₂ of the transitions between bands is already over 1 at 0.3 eV, the lowest energy that is looked at, so no onset is given. A clear window, in which it stays under 1 just above the plasmon, is looked for only where the plasmon lies under 5 eV.", "At 633 nm, by axis, ε is 0.22 + 11i across c and −1.1 + 11i along c.", "The absorption of a small sphere of it in water has no strong, clear peak between 0.5 and 5 eV, but rises to 62 μm² per μm³ by 5 eV. The sphere's plasmon needs ε₁ near −3.5 and a small ε₂.", "From 4.06 eV to 4.23 eV, ε₁ is negative for one polarisation and positive for another, and that is the widest of several such stretches. But to count as hyperbolic it has to be larger in size than ε₂ in both, and no such range is 0.05 eV wide. Within that stretch it comes nearest at 4.12 eV, where ε is 1.9 + 15i across c and −0.29 + 12i along c.", "The remaining notes are on the crystal's structure and ground state.", "Spin–orbit coupling takes the ground state's density of states at the Fermi level from 0.52 to 0.89 per eV per atom. So large a change may come from a sharp peak, and is then unreliable."]}, "run_times": {"this_property": ["r²SCAN single point with independent-particle optics (5 atoms, 864 k-points, 30 empty bands): 4.3 min on 4 vCPUs (AMD EPYC)."]}}